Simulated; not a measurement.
{"formula": "FeCu2Zn", "space_group": "P4mm", "property": "magnetocrystalline anisotropy and orbital moments", "method": {"name": "r²SCAN with spin–orbit coupling, in the projected form, by second variation, summed by tetrahedra", "program": "dft", "known_error": "On 20 ferromagnetic metals in our tests, given their measured structures and orders, it had the measured easy direction for 16 and the anisotropy constant within a factor of two for 10, but another order can reverse its sign. r²SCAN has no unique form for spins that can tilt. On 60 random magnets with small cells, in the DFT code but with smearing, older PAW data and coarser k-meshes, the spin–orbit part in its multicollinear form, which we trust less, differed from the projected form's by a median of 21%, and had the other sign for 6. In the projected form, second variation came within 10% of self-consistent runs for 56 of the 58 of those that had both."}, "notes": ["The anisotropy field is 2K/M, the magnetic hardness is √(K/μ₀M²), and the bound on the energy product is for a coercivity as large as that field.", "The anisotropy is for 0 K, and includes the dipolar energy. We haven't tested the orbital moments against measurements.", "An element's sites are numbered as they come in the structure.", "The remaining notes are on the crystal's structure and ground state.", "r²SCAN puts the magnetic metals Cr, Fe and Co too low in energy beside many of their compounds, so one that has been made can seem unstable, most of all where that element is among its competing phases.", "r²SCAN can give a metal moments that are too large, or that the real one lacks, and can choose the wrong order."], "structure": {"cell": {"a": 2.565, "c": 7.326}, "sites": [["Fe", "1a", 0, 0, 0], ["Cu", "1a", 0, 0, 0.4893], ["Cu", "1b", 0.5, 0.5, 0.2481], ["Zn", "1b", 0.5, 0.5, 0.7411]], "relaxed_in": "r²SCAN", "starting_structure": "a calculated one from the Alexandria database"}, "values": {"anisotropy_constant_MJ_per_m3": 0.44, "anisotropy_energy_meV_per_magnetic_atom": 0.13, "easy_axis": "c", "direction_is_clear_of_the_k_point_error": true, "anisotropy_field_T": 1.7, "magnetic_hardness_parameter": 1.15, "bound_on_the_energy_product_kJ_per_m3": 83, "spin_magnetisation_T": 0.65, "orbital_moments_μB": {"spins along c": {"Fe": 0.056, "Cu2": 0.005}, "spins along a": {"Fe": 0.057, "Cu2": 0.004}}}, "ground_state": {"method": "r²SCAN", "program": "dft", "energy_above_hull_meV_per_atom": 80, "magnetic_order": "ferromagnetic"}, "notes_on_the_results": {"notes": ["Spin–orbit coupling is added to the collinear state by second variation. In r²SCAN the spin moments within atomic spheres are Fe 2.85, Cu2 0.04, Zn −0.05 μB.", "The easy axis is c. Spins at right angles to it, along a, cost 0.133 meV per magnetic atom more, so K = 0.44 MJ/m³, to within about 0.03 from the k-points and how they are summed.", "In meV per magnetic atom, the energy along a less that along c is made of +0.245 from spin–orbit coupling in second variation with smearing, −0.002 from removing the smearing and −0.110 from the dipolar fields between the atoms (without a sample's shape). Half the change in each element's spin–orbit energy is Fe +0.196, Cu +0.031, Zn +0.016. That splits what two elements cause together equally between them, and would add up to the first part if second order were exact.", "Orbital moments are means over a site's atoms, projected on orthogonalised (Löwdin) atomic orbitals, in second variation, and positive where parallel to the atom's spin.", "The dipolar part is summed over the spin density of the run without spin–orbit coupling. It leaves out each atom's field on itself, taking an atom to be all the points that lie nearest to it. With touching spheres as the atoms, it would be −0.108 meV per magnetic atom, in place of −0.110.", "In its projected form, r²SCAN sees the spin density only along the direction that is being tested, so a tilt of the spins away from that direction has no exchange field.", "The finest k-mesh has 9,000 points. The directions' energies are summed on it by tetrahedra, which have no smearing but converge more slowly with the k-mesh. The density, the spin and orbital moments and the elements' shares have a Gaussian smearing of 0.1 eV. The PAW data and the cutoff, of 561 eV, are the defaults of the DFT code."]}, "run_times": {"this_property": ["r²SCAN single point (4 atoms, 1,125 k-points, spin-polarised): 26 s on 4 vCPUs (Intel Xeon).", "NumPy and SciPy, dipolar sum over the spin density: 2 s on 4 vCPUs (Intel Xeon).", "r²SCAN single point with force-theorem magnetic anisotropy, continued from the converged state (4 atoms, 1,125 k-points, 9,000-point k-mesh for the non-self-consistent bands, spin-polarised): 4.4 min on 4 vCPUs (Intel Xeon).", "Together these used 19 vCPU-minutes."]}}